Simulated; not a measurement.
{"formula": "Sr3Ca3SnS8", "space_group": "R-3m", "property": "band gap under pressure", "method": {"name": "r²SCAN+rVV10, from cells of slightly less and more volume with the shape and atoms relaxed, at 0 K", "program": "dft", "known_error": "In our tests of r²SCAN on nine mostly stiff crystals without moments, the gap's dE/d ln V was on average 1.0 eV from the measured one and its dE/dP 7 meV per GPa, though a soft crystal's error per GPa can be many times that."}, "notes": ["The slopes leave out spin–orbit coupling, which can change them.", "The remaining notes are on the crystal's structure and ground state.", "The gap in r²SCAN+rVV10 is typically 20 to 30% too narrow, by our tests."], "caution": "Some of these results are doubtful; see the notes after them.", "structure": {"cell": {"a": 8.135, "c": 20.4}, "sites": [["Sr", "9d", 0.5, 0, 0.5], ["Ca", "9e", 0.5, 0, 0], ["Sn", "3a", 0, 0, 0], ["S", "6c", 0, 0, 0.2545], ["S", "18h", 0.1533, 0.8467, 0.0721]], "relaxed_in": "r²SCAN+rVV10", "starting_structure": "a calculated one from the Alexandria database"}, "values": {"gap_slope_with_pressure_meV_per_GPa": -17.3, "gap_slope_with_log_volume_eV": 0.9, "least_direct_gap_slope_with_log_volume_eV": 0.9, "hydrostatic_bulk_modulus_GPa": 52.1}, "ground_state": {"method": "r²SCAN+rVV10", "program": "dft", "energy_above_hull_meV_per_atom": 38, "band_gap_eV": 1.44, "band_gap_with_spin_orbit_eV": 1.41, "magnetic_order": "none"}, "notes_on_the_results": {"notes": ["With 2% less and more volume (steps of 0.02 in ln V), and the shape and atoms relaxed, the pressure changes by +1.09 and −1.00 GPa, which is a bulk modulus of 52.1 GPa. Each 1% of volume changes a by 0.35% and c by 0.31%.", "The r²SCAN+rVV10 gap changes by −19 meV when squeezed and by +17 meV when stretched, so dE/d ln V is 0.90 eV and dE/dP is −17.3 meV per GPa.", "The gap stays direct, so the least direct gap has nearly the same slope.", "A slope of under 1 eV in the volume is within the method's error, so even its sign is unsure."]}, "run_times": {"this_property": ["r²SCAN+rVV10 relaxation in a fixed cell, 5 runs (15 atoms, 5×5×5 k-mesh): from 8 s to 13 s (both of those: 3 steps) on 16 vCPUs (AMD EPYC), summing to 53 s.", "r²SCAN+rVV10 single point with band energies, 3 runs (15 atoms, 3×3×3 k-mesh, bands at 13 k-points): 14 to 15 s each on 4 vCPUs (AMD EPYC), summing to 44 s.", "Together these used 17 vCPU-minutes."]}}